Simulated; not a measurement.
{"film": "amorphous In–Ga–Zn oxide (In:Ga:Zn = 5:1:6)", "defect": "one added H", "series": "Added H atoms in amorphous In–Ga–Zn oxide (In:Ga:Zn = 5:1:6), from site to site", "method": "Plane-wave PAW DFT in our DFT code, at the one k-point (¼, ¼, ¼) and at the film's own fixed lattice. r²SCAN found the structures, with the middle of a smooth cutoff at 330 eV in the searches and then at 540 eV. HSE06, DD-PBE0 and HISS are single points at those structures, at 510 eV. DD-PBE0 has 1/ε∞ = 0.256 of exact exchange, by the film's calculated ε∞, and HISS is a double range-separated hybrid. An even number of electrons was relaxed without spin, and then tested for a lower magnetic state in r²SCAN, but in the hybrids only at saddles with a narrow gap. \"HSE06, relaxed\" is no single point, but has each structure converged again in HSE06. At each charge DFT relaxed starting structures about the site, and for a full shell that stayed there a learned potential proposed more. The lowest form at the site was taken, which needn't be the lowest in the cell. Where hops were searched, it then settled, step by step, into any lower minimum that it reaches with its electrons kept, either over less than 0.2 eV or, if that minimum is no hop away, by a way no higher than its lowest hop. Values are for the settled form unless they say otherwise. H was searched throughout one sphere, of radius 3.5 Å about an O, so its forms lie at different places. At +1 it's a hydroxyl. At −1 it was searched as H⁻ on metal, and separately as a hydroxyl beside two electrons that metals trap within 4.2 Å of the H, and a level takes the lower of those in each method unless it says otherwise. That second search mostly began by drawing two metals together as the O between them made way. It had no learned potential, hops or settling, so how fast its form arises is unknown, and charge 0 wasn't started from it. A hop moves an O or H by over 1.5 Å to another site, or changes what an H is bonded to. It keeps any trapped electrons at every minimum and saddle on its way, and in r²SCAN has a barrier back of at least 0.15 eV. Its barrier is r²SCAN's highest saddle over the start, with no zero-point energy or correction for images. Where it has several, those within 0.1 eV of that one were tested too, and some lower ones, as where its prefactor is large. Its rate adds the waiting time over any of them that lengthens the wait by a quarter or more in some method. An untested one may still be the slowest. A rate is along that one way, and counts no time in any minimum but the start. A hop's end may fall further. A single hop may be undone, so these aren't the activation energies of diffusion. Climbing-image nudged elastic bands (NEBs) ran towards the likeliest neighbouring minima. A saddle was sought at each hump, and any that converged was relaxed down both sides, until saddles, or NEBs with no hump, joined the two ends, or a few rounds had run. The lowest hops found are given, with each sort of end in turn. Rates are from harmonic transition-state theory with quantum modes and no thermal expansion, times Skodje and Truhlar's tunnelling factor for a parabolic barrier. A prefactor is one saddle's rate divided by exp(−barrier/kT), so it includes the zero-point energy, which the barrier leaves out. Every method's rate has r²SCAN's prefactor, in which any other mode within 15 cm⁻¹ of zero counts as 15. The modes are the whole cell's, at the lower cutoff. Structures and charges are r²SCAN's. In, Ga and Zn count as bonded to O within 2.65, 2.35 and 2.5 Å, and to H within 2.45, 2.2 and 2.25. A bond to O is broken or made if it passes that by 0.15 Å on both sides. Coordinates are in Å from the O, the vacant site, the H or the middle of two H.", "film's_making": "The film is modelled by 7 cubic, periodic and stoichiometric cells of 162 atoms, with no surface and no hydrogen of their own. A learned potential cooled each from a melt, at 10 K/ps from 1,900 to 700 K, at no pressure. 1 more of this film's cells was dropped for beginning to crystallise. r²SCAN relaxed the cells to zero pressure, though a cube keeps a shear stress of about 1 GPa, and aged them: it put a vacancy (neutral, and +2) or a proton at each O, or a hydride beside each metal atom, relaxed, undid that and relaxed again, and kept any form that was over 0.04 eV lower with no O–O or metal–metal bond. A wider search can still find lower ones. A sputtered or ALD film isn't made so, and its structure may differ.", "known_errors": "At 34 sites r²SCAN's search was repeated with twice the effort and another seed. Of their 50 lowest barriers, 37 stayed within 0.05 eV. The rest moved by a median of 24%, and three several-fold, mostly as the defect began in another form. At the full cutoff and with opposite finite differences, 12 hops' r²SCAN prefactors moved by 0.08 of a decade (root mean square; 20%), but the harmonic approximation itself wasn't tested. Converged again in cells eight times as large, in r²SCAN at the lower cutoff, 61 barriers moved by 0.10 eV (root mean square; 12% of their mean), and most where the defect rearranges the film widely. Nine more had saddles whose filled level lay over r²SCAN's conduction edge or within 0.3 eV of it, and at least four of those ionised. Even with their electrons kept at the defect, the nine fell by 25% on average (17% in HSE06 at those structures), and two by over 75%. At the same structures, 31 r²SCAN barriers differed in VASP by 0.05 eV (root mean square; 6%). Against the RPA at the same structures, 36 barriers of defects with H were on average 12% lower in r²SCAN, and 7 to 8% in HSE06 and DD-PBE0, while HISS's scattered by 12%. For 24 of bare vacancies, the root mean square difference was 5% in HSE06 and DD-PBE0, 10% in r²SCAN and 14% in HISS. ", "lab_check": "We found no measurement of single hops in a film, or of H⁻'s, so only H⁺'s long-range diffusion was tested. For H⁺ in crystalline In₂O₃, HSE06's diffusivity at 450 °C was 6 times the measured one, within our bar of 30 times, but its activation energy was 44% (0.21 eV) too high, which misses our bar of 25%. In amorphous InGaZnO₄, HSE06's diffusivity (a geometric mean of eight cells) was off from four measured ones by a factor of 12 (from the logarithms' root mean square), within the bar of 30, being about 12 times too low at 100 °C and 19 times too high at 400. Its activation energy was 54% (0.44 eV) over the slope through those four, which misses the bar of 25%, and the other methods' were 46 to 68% over. The search was widened after the first comparison, in which HSE06 had a factor of 14 and 61%. The four are from one study, by way of a later paper's figure, of films rich in H whose ratio we took to be 1:1:1, and don't lie on one line: deuterium's slope up to 200 °C is 0.89 eV, and H's from 300 °C is 1.29. In crystalline ZnO, where we set no bar as measured slopes disagree, HSE06's diffusivity at 300 °C was about 85 times two measured ones, which traps may lower. Models of films' anneals and transistors' drift that were built on like calculations have missed their tests against measurements.", "cell": {"atoms": "In30 Ga6 Zn36 O90", "side_Å": 12.75, "film's_density_g/cm³": 6.14}, "site": "cell 6, site 120, an O that was chosen at random, apart from its cell's others", "charges": [{"charge": "+1", "start": {"hydrogen_is": "a hydroxyl", "hydrogen": [{"nearest_O_Å": 0.991, "next_O_Å": 1.85, "between_those_O_Å": 2.81, "nearest_O's_metals": "In at 2.12 Å (5 O), In at 2.14 Å (5 O), In at 2.63 Å (6 O)", "Bader_charge_e": 0.64}]}, "search": "32 relaxations at neighbouring places, 60 NEBs and 76 saddles", "hops": [{"hop": "the proton moves to another O", "saddles_on_the_way": 2, "H_moves_Å": [1.58], "film's_change": {"furthest_move": "Zn by 0.54 Å", "move_over_0.5_Å": "1 Zn", "bonds_broken": "1 Zn–O"}, "saddle": {"its_unstable_mode_moves_most": "H", "hydrogen": [{"nearest_O_Å": 1.205, "next_O_Å": 1.25, "between_those_O_Å": 2.44, "nearest_O's_metals": "Zn at 2.02 Å (4 O), In at 2.10 Å (5 O), In at 2.27 Å (6 O)", "Bader_charge_e": 0.62}], "atoms_within_3.5_Å_of_the_moving_H_xyz": "H 0.00 0.00 0.00; O -0.42 -1.03 0.47; O 0.50 0.87 -0.75; In -1.35 -1.34 -1.39; In 2.35 0.04 -1.13; O 1.02 -1.91 -1.71; In 1.07 -2.72 0.25; O -2.76 0.37 -0.95; Zn -0.61 -1.59 2.40; O -1.53 2.33 1.36; In 0.05 1.99 -2.45; O 2.99 -1.41 0.28; O -1.12 -0.21 -3.12", "imaginary_wavenumber_cm⁻¹": 962}, "end": {"hydrogen_is": "a hydroxyl", "hydrogen": [{"nearest_O_Å": 0.977, "next_O_Å": 2.05, "between_those_O_Å": 2.69, "nearest_O's_metals": "Zn at 2.05 Å (4 O), In at 2.17 Å (6 O), In at 2.34 Å (6 O)", "Bader_charge_e": 0.61}]}, "end_over_the_start_eV": {"r²SCAN": 0.04, "HSE06": 0.02, "DD-PBE0": 0.02, "HISS": 0.02, "HSE06, relaxed": 0.02}, "barrier_eV": {"r²SCAN": 0.31, "HSE06": 0.27, "DD-PBE0": 0.28, "HISS": 0.34, "HSE06, relaxed": 0.26}, "barrier's_range_across_methods": {"eV": 0.07, "percent_of_their_mean": 25}, "zero-point_change_eV": -0.11, "rates": {"100 °C": {"prefactor_THz": 180.0, "log10_of_the_rate_per_second": {"r²SCAN": 10.1, "HSE06": 10.6, "DD-PBE0": 10.5, "HISS": 9.7, "HSE06, relaxed": 10.7}, "range_in_decades": 1.0, "H's_rate_over_D's": 4.5}, "250 °C": {"prefactor_THz": 57.0, "log10_of_the_rate_per_second": {"r²SCAN": 10.8, "HSE06": 11.1, "DD-PBE0": 11.1, "HISS": 10.5, "HSE06, relaxed": 11.2}, "range_in_decades": 0.7, "H's_rate_over_D's": 2.9}, "400 °C": {"prefactor_THz": 32.0, "log10_of_the_rate_per_second": {"r²SCAN": 11.2, "HSE06": 11.5, "DD-PBE0": 11.4, "HISS": 11.0, "HSE06, relaxed": 11.5}, "range_in_decades": 0.6, "H's_rate_over_D's": 2.3}}}, {"hop": "the proton moves to another O", "saddles_on_the_way": 2, "H_moves_Å": [1.53], "film's_change": {"furthest_move": "O by 0.49 Å"}, "saddle": {"its_unstable_mode_moves_most": "H", "hydrogen": [{"nearest_O_Å": 1.206, "next_O_Å": 1.27, "between_those_O_Å": 2.46, "nearest_O's_metals": "In at 2.06 Å (5 O), In at 2.09 Å (5 O)", "Bader_charge_e": 0.62}], "atoms_within_3.5_Å_of_the_moving_H_xyz": "H 0.00 0.00 0.00; O 1.19 0.15 -0.13; O -1.25 -0.12 -0.17; In 1.00 1.25 -1.87; In -0.58 -2.27 -0.78; O -0.19 -1.09 -2.46; O -0.14 -2.40 1.25; O -0.71 1.58 2.26; In -2.41 1.03 1.25; In -1.93 0.18 -2.27; Ga 0.42 2.69 1.43; O 0.68 3.00 -0.42; In 3.02 -0.83 -0.35; O -0.75 1.89 -2.74; O 1.83 -2.73 -0.94", "imaginary_wavenumber_cm⁻¹": 1050}, "end": {"hydrogen_is": "a hydroxyl", "hydrogen": [{"nearest_O_Å": 0.982, "next_O_Å": 1.98, "between_those_O_Å": 2.78, "nearest_O's_metals": "In at 2.26 Å (5 O), In at 2.27 Å (6 O), In at 2.56 Å (6 O)", "Bader_charge_e": 0.61}]}, "end_over_the_start_eV": {"r²SCAN": 0.36, "HSE06": 0.32, "DD-PBE0": 0.32, "HISS": 0.28, "HSE06, relaxed": 0.32}, "barrier_eV": {"r²SCAN": 0.73, "HSE06": 0.73, "DD-PBE0": 0.74, "HISS": 0.8, "HSE06, relaxed": 0.74}, "barrier's_range_across_methods": {"eV": 0.07, "percent_of_their_mean": 9}, "zero-point_change_eV": -0.11, "rates": {"100 °C": {"prefactor_THz": 160.0, "log10_of_the_rate_per_second": {"r²SCAN": 4.4, "HSE06": 4.3, "DD-PBE0": 4.2, "HISS": 3.5, "HSE06, relaxed": 4.3}, "range_in_decades": 0.9, "H's_rate_over_D's": 5.1}, "250 °C": {"prefactor_THz": 44.0, "log10_of_the_rate_per_second": {"r²SCAN": 6.6, "HSE06": 6.6, "DD-PBE0": 6.5, "HISS": 6.0, "HSE06, relaxed": 6.6}, "range_in_decades": 0.7, "H's_rate_over_D's": 3.0}, "400 °C": {"prefactor_THz": 23.0, "log10_of_the_rate_per_second": {"r²SCAN": 7.9, "HSE06": 7.9, "DD-PBE0": 7.8, "HISS": 7.4, "HSE06, relaxed": 7.9}, "range_in_decades": 0.5, "H's_rate_over_D's": 2.4}}}, {"hop": "the proton moves to another O", "saddles_on_the_way": 4, "at_the_highest": "H turns on its O", "H_moves_Å": [4.86], "film's_change": {"furthest_move": "O by 0.71 Å", "move_over_0.5_Å": "1 O", "bonds_broken": "1 In–O and 1 Zn–O"}, "saddle": {"its_unstable_mode_moves_most": "H", "hydrogen": [{"nearest_O_Å": 0.966, "next_O_Å": 2.26, "between_those_O_Å": 2.85, "nearest_O's_metals": "In at 2.12 Å (6 O), In at 2.21 Å (6 O)", "Bader_charge_e": 0.55}], "atoms_within_3.5_Å_of_the_moving_H_xyz": "H 0.00 0.00 0.00; O 0.63 -0.62 0.40; O -0.20 2.07 0.89; In -2.04 0.62 1.02; In 1.96 -0.90 -1.22; O -1.95 1.13 -1.03; O 0.48 -0.20 -2.63; In 1.80 1.71 1.07; Ga -0.76 1.16 -2.42; In 0.42 -1.17 2.53; O 2.53 1.39 -0.85; O -1.14 0.20 2.77; O 2.34 0.21 2.47; O -3.18 -1.26 0.53", "imaginary_wavenumber_cm⁻¹": 287}, "end": {"hydrogen_is": "a hydroxyl", "hydrogen": [{"nearest_O_Å": 1.005, "next_O_Å": 1.74, "between_those_O_Å": 2.73, "nearest_O's_metals": "In at 2.18 Å (6 O), In at 2.24 Å (6 O), In at 2.56 Å (6 O)", "Bader_charge_e": 0.61}]}, "end_over_the_start_eV": {"r²SCAN": 0.39, "HSE06": 0.3, "DD-PBE0": 0.3, "HISS": 0.27, "HSE06, relaxed": 0.29}, "barrier_eV": {"r²SCAN": 0.92, "HSE06": 0.8, "DD-PBE0": 0.8, "HISS": 0.73, "HSE06, relaxed": 0.8}, "barrier's_range_across_methods": {"eV": 0.19, "percent_of_their_mean": 23}, "zero-point_change_eV": 0.03, "other_saddles_that_slow_it": [{"over_r²SCAN's_highest_eV": {"r²SCAN": -0.02, "HSE06": 0.03, "DD-PBE0": 0.04, "HISS": 0.11}, "imaginary_wavenumber_cm⁻¹": 568, "zero-point_change_eV": -0.08, "prefactor_THz": {"100 °C": 31.0, "250 °C": 16.0, "400 °C": 11.0}}], "rates": {"100 °C": {"prefactor_THz": 2.7, "log10_of_the_rate_per_second": {"r²SCAN": 0.0, "HSE06": 1.5, "DD-PBE0": 1.5, "HISS": 2.1, "HSE06, relaxed": 1.5}, "range_in_decades": 2.1, "H's_rate_over_D's": 1.3}, "250 °C": {"prefactor_THz": 3.5, "log10_of_the_rate_per_second": {"r²SCAN": 3.6, "HSE06": 4.6, "DD-PBE0": 4.6, "HISS": 5.0, "HSE06, relaxed": 4.6}, "range_in_decades": 1.4, "H's_rate_over_D's": 1.3}, "400 °C": {"prefactor_THz": 4.1, "log10_of_the_rate_per_second": {"r²SCAN": 5.6, "HSE06": 6.4, "DD-PBE0": 6.4, "HISS": 6.6, "HSE06, relaxed": 6.4}, "range_in_decades": 1.0, "H's_rate_over_D's": 1.4}}, "notes": ["Its rates, and H's over D's (in r²SCAN), count the other saddle given too, while the barrier and the prefactor beside them are those of r²SCAN's highest alone. A height over it is from single points at both saddles, as the search left them, with spin tested only at a narrow gap. Relaxed HSE06 takes HSE06's."]}], "notes": ["It also shifts to and from a neighbouring place, over less than 0.2 eV and with too low a barrier back to count as a hop."]}, {"charge": "−1", "start": {"hydrogen_is": "H on metal", "hydrogen": [{"nearest_O_Å": 2.621, "its_metals": "Zn at 1.58 Å (3 O)", "Bader_charge_e": -0.39}]}, "search": "62 relaxations at neighbouring places, 26 NEBs and 36 saddles", "ionising": "It can give electrons to the conduction band, as it becomes a hydroxyl. In r²SCAN the lowest such way found has its top 0.90 eV over the start. That is only an upper bound, and has no rate, since the band lies well over its true edge at this k-point.", "hops": [{"hop": "H moves among the metals", "saddles_on_the_way": 1, "H_moves_Å": [4.16], "film's_change": {"furthest_move": "Zn by 1.44 Å", "move_over_0.5_Å": "2 Zn and 2 O", "bonds_broken": "1 In–O and 1 Zn–O", "bonds_made": "3 Zn–O"}, "saddle": {"its_unstable_mode_moves_most": "H", "hydrogen": [{"nearest_O_Å": 2.372, "its_metals": "Zn at 1.64 Å (4 O), Zn at 2.02 Å (4 O)", "Bader_charge_e": -0.41}], "atoms_within_3.5_Å_of_the_moving_H_xyz": "H 0.00 0.00 0.00; Zn 1.04 0.07 -1.26; Zn -0.06 -1.58 1.26; O 1.55 -1.79 0.17; O -0.41 0.14 2.35; O -0.32 1.58 -1.78; Zn 0.04 2.76 -0.14; Ga -1.93 1.16 1.96; O -1.89 -2.35 0.91; O -1.64 2.55 0.87; Zn 1.30 1.28 2.59; Zn 3.13 -0.66 0.56; Zn -3.09 -1.05 0.22; O 3.11 0.52 -0.96; Ga -2.13 1.47 -2.12; O -3.08 0.20 -1.32; O 1.73 -0.67 -2.92", "imaginary_wavenumber_cm⁻¹": 198}, "end": {"hydrogen_is": "H on metal", "hydrogen": [{"nearest_O_Å": 2.514, "its_metals": "Zn at 1.66 Å (4 O), Zn at 1.76 Å (4 O)", "Bader_charge_e": -0.44}]}, "end_over_the_start_eV": {"r²SCAN": -0.25, "HSE06": -0.34, "DD-PBE0": -0.34, "HISS": -0.42, "HSE06, relaxed": -0.34}, "barrier_eV": {"r²SCAN": 0.5, "HSE06": 0.49, "DD-PBE0": 0.49, "HISS": 0.51, "HSE06, relaxed": 0.48}, "barrier's_range_across_methods": {"eV": 0.03, "percent_of_their_mean": 6}, "zero-point_change_eV": 0.0, "rates": {"100 °C": {"prefactor_THz": 1.4, "log10_of_the_rate_per_second": {"r²SCAN": 5.4, "HSE06": 5.6, "DD-PBE0": 5.5, "HISS": 5.2, "HSE06, relaxed": 5.7}, "range_in_decades": 0.4, "H's_rate_over_D's": 1.3}, "250 °C": {"prefactor_THz": 1.4, "log10_of_the_rate_per_second": {"r²SCAN": 7.3, "HSE06": 7.5, "DD-PBE0": 7.4, "HISS": 7.2, "HSE06, relaxed": 7.5}, "range_in_decades": 0.3, "H's_rate_over_D's": 1.3}, "400 °C": {"prefactor_THz": 1.4, "log10_of_the_rate_per_second": {"r²SCAN": 8.4, "HSE06": 8.5, "DD-PBE0": 8.5, "HISS": 8.3, "HSE06, relaxed": 8.5}, "range_in_decades": 0.2, "H's_rate_over_D's": 1.2}}}, {"hop": "H moves among the metals", "saddles_on_the_way": 4, "H_moves_Å": [1.96], "film's_change": {"furthest_move": "Zn by 1.86 Å", "move_over_0.5_Å": "3 Zn and 2 O", "bonds_broken": "5 Zn–O", "bonds_made": "1 In–O and 5 Zn–O"}, "saddle": {"its_unstable_mode_moves_most": "O", "hydrogen": [{"nearest_O_Å": 2.372, "its_metals": "Zn at 1.63 Å (3 O), Zn at 1.84 Å (3 O)", "Bader_charge_e": -0.4}], "moving_O's_metals": "Zn at 1.87 Å (4 O), Zn at 1.89 Å (4 O), Zn at 1.91 Å (3 O)", "atoms_within_3.5_Å_of_the_moving_O_xyz": "O 0.00 0.00 0.00; Zn -0.74 1.58 -0.68; Zn 0.55 -0.98 1.52; Zn 1.03 -0.56 -1.50; Zn 2.38 1.02 0.12; H 1.86 0.84 -1.64; O 0.03 0.41 2.84; O 2.56 -0.65 1.25; O -2.42 0.96 -1.53; Zn -1.89 -0.78 -2.28; O -1.76 -2.26 -1.09; O -1.03 3.03 0.57; O 0.00 -1.11 -3.07; O 2.06 -2.27 -1.33; Zn -1.85 0.27 2.88; Zn -2.91 -1.87 0.31", "imaginary_wavenumber_cm⁻¹": 112}, "end": {"hydrogen_is": "H on metal", "hydrogen": [{"nearest_O_Å": 2.649, "its_metals": "Zn at 1.66 Å (3 O), Zn at 1.69 Å (4 O)", "Bader_charge_e": -0.43}]}, "end_over_the_start_eV": {"r²SCAN": 0.14, "HSE06": 0.13, "DD-PBE0": 0.14, "HISS": 0.15}, "barrier_eV": {"r²SCAN": 0.71, "HSE06": 0.66, "DD-PBE0": 0.66, "HISS": 0.57, "HSE06, relaxed": 0.65}, "barrier's_range_across_methods": {"eV": 0.15, "percent_of_their_mean": 22}, "zero-point_change_eV": 0.03, "rates": {"100 °C": {"prefactor_THz": 2.5, "log10_of_the_rate_per_second": {"r²SCAN": 2.8, "HSE06": 3.5, "DD-PBE0": 3.5, "HISS": 4.7, "HSE06, relaxed": 3.6}, "range_in_decades": 2.0, "H's_rate_over_D's": 1.0}, "250 °C": {"prefactor_THz": 3.2, "log10_of_the_rate_per_second": {"r²SCAN": 5.6, "HSE06": 6.2, "DD-PBE0": 6.2, "HISS": 7.0, "HSE06, relaxed": 6.2}, "range_in_decades": 1.4, "H's_rate_over_D's": 1.0}, "400 °C": {"prefactor_THz": 3.5, "log10_of_the_rate_per_second": {"r²SCAN": 7.2, "HSE06": 7.6, "DD-PBE0": 7.6, "HISS": 8.3, "HSE06, relaxed": 7.6}, "range_in_decades": 1.1, "H's_rate_over_D's": 1.0}}, "notes": ["At the end, relaxing in HSE06 led to another structure, with a move of 0.6 Å, so that has no value."]}], "notes": ["The search also has a saddle that r²SCAN converged from a structure to which HSE06 had carried a higher one."]}], "note_on_the_runs": "A run of rough relaxations has up to four, with the time of all and the steps of the longest.", "run_times": ["rough r²SCAN relaxations of a search, in our DFT code, 27 runs (163 atoms): 120 to 586 s each on 8 vCPUs (AMD EPYC).", "rough r²SCAN bands, with their saddles and descents, in our DFT code, 86 runs (163 atoms): 119 to 2,249 s each on 8 vCPUs (AMD EPYC).", "r²SCAN saddle search and single point, in our DFT code, 7 runs (163 atoms): 175 to 440 s each on 8 vCPUs (AMD EPYC, AMD EPYC 9755).", "single points in HSE06, DD-PBE0, HISS, with the search for lower states, in our DFT code, 9 runs (163 atoms): 36 to 39 s each on one H200.", "HSE06 saddle search and single point, in our DFT code, 5 runs (163 atoms): 27 to 67 s each on one H200.", "r²SCAN relaxation and single point, in our DFT code, 5 runs (163 atoms): 149 to 243 s each on 8 vCPUs (AMD EPYC).", "HSE06 relaxation and single point, in our DFT code, 5 runs (163 atoms): 22 to 29 s each on one H200.", "the whole cell's rough r²SCAN force constants, by finite differences, in our DFT code, 6 runs (163 atoms): 151 to 163 s each on one H200.", "a rough r²SCAN saddle and its descents, in our DFT code (163 atoms): 412 s on 4 vCPUs (AMD EPYC).", "single points in HSE06, DD-PBE0, HISS, with the search for lower states, in our DFT code (163 atoms): 53 s on one H100.", "HSE06 saddle search and single point, in our DFT code (163 atoms): 31 s on one H100.", "the whole cell's rough r²SCAN force constants, by finite differences, in our DFT code, 3 runs (163 atoms): 174 to 187 s each on one H100.", "single points in r²SCAN, HSE06, DD-PBE0, HISS, with the search for lower states, in our DFT code, 3 runs (163 atoms): 40 to 76 s each on one H100."]}